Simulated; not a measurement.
{"formula": "Ba3YbRu2O9", "space_group": "P6_3/mmc", "property": "Mössbauer parameters", "of": {"nucleus": "99Ru"}, "method": {"name": "r²SCAN", "program": "dft", "known_error": "In our tests its isomer shifts missed 11 measured ones by 0.06 mm/s on average, of a range of 1.9."}, "notes": ["The parameters are for atoms at rest. Velocities are for the γ ray of 89.4 keV. The coupling is eQVzz, for the excited level's tabulated quadrupole moment Q of +231 mb (Stone, IAEA, INDC(NDS)-0833, 2021).", "The hyperfine field rests on the calculated magnetic order, leaves out its orbital and dipolar parts, which can be as large, and isn't given as a value. In our tests on two oxides, with parallel spins, it was 0.9 and 2.9 times the measured one.", "The isomer shift is against Ru metal, from the density at the nucleus by a straight line that is fitted to the measured shifts of 11 sites. Four of those are complex ions, which we calculated in salts of our own choice. We haven't compared this nucleus's calculated couplings with measured ones.", "Spin–orbit coupling is left out, which can move the gradients at and beside Yb. In our tests it moved some heavy elements' by next to nothing, and Bi's in Bi₂Se₃ by over half.", "The gradients are those of the magnetic state, whose order, uneven filling of the orbitals or slight distortion can give a site a gradient or an asymmetry that the structure's symmetry forbids.", "The gradient at Ru depends on how its open d shell is filled, which spin–orbit coupling, left out here, can change. In our tests on four salts of Fe with nearly degenerate d orbitals, the splittings were mostly 1.6 to 3 times too large.", "A range runs over a site's atoms, which the magnetic state makes differ.", "The remaining notes are on the crystal's structure and ground state.", "r²SCAN binds trivalent Yb too weakly, by about 0.6 eV for each Yb atom beyond its usual error, and divalent YbCl₂ by 0.4, in our tests against measurement. It also puts Yb's filled 4f levels too high, which narrows the gap of a compound of divalent Yb or closes it.", "r²SCAN can give a metal moments that are too large, or that the real one lacks, and can choose the wrong order."], "caution": "The crystal's structure or ground state is in some doubt; see the notes after the results.", "values": {"sites": {"Ru": {"isomer_shift_mm_per_s": -0.07, "quadrupole_coupling_mm_per_s": {"from": -0.68, "to": -0.58}, "Vzz_1e21_V_per_m2": {"from": -8.76, "to": -7.51}, "asymmetry": 0, "Vzz_axis": "along c", "contact_hyperfine_field_T": null}}}, "structure": {"cell": {"a": 5.893, "c": 14.365}, "sites": [["Ba", "2b", 0, 0, 0.25], ["Ba", "4f", "1/3", "2/3", 0.0967], ["Yb", "2a", 0, 0, 0], ["Ru", "4f", "1/3", "2/3", 0.6604], ["O", "6h", 0.5116, 0.0232, 0.25], ["O", "12k", 0.1748, 0.3496, 0.5875]], "relaxed_in": "r²SCAN", "starting_structure": "a measured one from the Crystallography Open Database"}, "ground_state": {"method": "r²SCAN", "program": "dft", "energy_above_hull_meV_per_atom": 0, "magnetic_order": "ferrimagnetic", "kind_of_order_is_decided_in_this_method": false}, "notes_on_the_results": {"notes": ["At Ru the calculation gives a contact hyperfine field of −42.7 to +42.1 T, counted as positive along the crystal's net spin moment.", "By Löwdin's projections, Ru's d orbitals hold 6.11 electrons, and dxy + dx²−y² − (dxz + dyz)/2 − dz² is −0.23, with z along the axis of Vzz. These counts move charge from anions to cations, so they compare only between sites with like neighbours, and to about 0.03 electron. A positive imbalance makes Vzz more positive, but uneven p orbitals, which aren't counted, often outweigh it.", "The remaining notes are on the crystal's structure and ground state.", "The magnetic order is undecided, since the lowest states are too close to rank with confidence.", "With an open 4f shell on Yb, the crystal may really have a gap: in our tests r²SCAN left none in NaYbS₂, to which HSE06 gave 2.2 eV.", "The ground state leaves out spin–orbit coupling, which is strong on Ru, and can change or remove the moments, and with them the order and any gap.", "A further run with spin–orbit coupling ended with markedly other moments than the ground state's, which may or may not be the coupling's doing."]}, "run_times": {"this_property": ["r²SCAN single point with electric field gradients, 2 runs (30 atoms, spin-polarised): 3.5 min (144 k-points) and 5.4 min (243 k-points) on 16 vCPUs (AMD EPYC).", "r²SCAN single point (30 atoms, 400 k-points, spin-polarised): 6.2 min on 16 vCPUs (AMD EPYC).", "Together these used 4.0 vCPU-hours."]}}